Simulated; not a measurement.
{"formula": "Y5PS5", "space_group": "C2/m", "property": "relaxed structure and formation energy", "method": {"name": "r²SCAN", "program": "dft", "known_error": "On compounds other than oxides and halides in our tests, it missed measured formation enthalpies by 0.06 eV per atom and volumes by 1.6% on average. Its competing phases and elements may have used any of our builds. Put on one zero, their energies agreed within 0.13 meV per atom in nine of ten, but about one magnetic run in fifty ended in another state."}, "notes": ["A learned potential took the relaxation's first steps, and DFT finished it. No distortion of lower symmetry was looked for, except any that an order of spins or orbitals brings, so the crystal may be unstable against one.", "The hull is built from a list of measured and predicted phases of these elements, in the same method. Most of those were relaxed by a learned potential and then loosely by DFT, which in a few left the potential's cell as it was.", "In our tests the cohesive energies of 22 transition metals missed by 0.4 eV per atom on average, and a compound carries its elements' errors in proportion.", "The states at the Fermi level are averaged over about 0.1 eV.", "A label such as Y1 counts that element's sites, in the structure's order.", "The formation energy is relative to hcp Y (ferromagnetic in r²SCAN, unlike the real metal; the moments lower that metal by about 40 meV per Y atom), black P (measured enthalpies usually start from red P or else from white P, which lies higher) and orthorhombic S₈.", "Our list of phases has no other structure of this formula, so none was compared."], "structure": {"cell": {"a": 12.453, "b": 5.532, "c": 7.852, "beta": 108.38}, "sites": [["Y", "2a", 0, 0, 0], ["Y", "4i", 0.3365, 0, 0.6657], ["Y", "4i", 0.341, 0, 0.174], ["P", "2b", 0, 0.5, 0], ["S", "2d", 0, 0.5, 0.5], ["S", "4i", 0.1706, 0, 0.3321], ["S", "4i", 0.1717, 0, 0.8404]], "relaxed_in": "r²SCAN", "before_relaxation": {"source": "a calculated one from the Alexandria database", "space_group": "C2/m", "cell": {"a": 12.456, "b": 5.556, "c": 7.864, "beta": 108.46}, "sites": [["Y", "2a", 0, 0, 0], ["Y", "4i", 0.3362, 0, 0.6658], ["Y", "4i", 0.3405, 0, 0.1734], ["P", "2b", 0, 0.5, 0], ["S", "2d", 0, 0.5, 0.5], ["S", "4i", 0.1698, 0, 0.3323], ["S", "4i", 0.1714, 0, 0.8397]]}}, "values": {"formation_energy_eV_per_atom": -2.311, "energy_above_hull_meV_per_atom": 0, "cohesive_energy_eV_per_atom": 5.83, "band_gap_eV": 0.0, "states_at_fermi_level_per_eV_per_atom": 0.27, "unenhanced_sommerfeld_coefficient_mJ_per_K2_per_mol_of_atoms": 0.63, "density_g_per_cm3": 4.11, "volume_Å3_per_atom": 23.33, "magnetic_order": "none", "dimensions_of_bonding": 3, "is_polar": false, "nearest_neighbours_Å": {"Y–S": 2.7, "Y–P": 2.74}, "neighbours": {"Y1": "2 P at 2.77 Å and 4 S at 2.80 Å [YP₂S₄ octahedron]", "Y2 and Y3": "5 S at 2.70 to 2.81 Å and 1 P at 2.74 to 2.77 Å [YS₅P octahedron, angles 87 to 93°]", "P": "6 Y (2 at 2.74 and 4 at 2.77 Å)", "S1": "4 Y (2 at 2.70 and 2 at 2.74 Å)", "S2 and S3": "5 Y at 2.77 to 2.81 Å"}, "shortest_distances_of_other_pairs_Å": {"Y–Y": 3.81}, "lowest_mixture_of_other_formulas": [{"formula": "Y3S4", "space_group": "C2/m", "share_of_atoms": 0.477, "formation_energy_eV_per_atom": -2.388, "structure_is_by_analogy": true}, {"formula": "Y3P2S", "space_group": "Immm", "share_of_atoms": 0.273, "formation_energy_eV_per_atom": -2.08, "structure_is_from": "OQMD"}, {"formula": "Y5S6", "space_group": "C2/m", "share_of_atoms": 0.25, "formation_energy_eV_per_atom": -2.368, "structure_is_from": "Alexandria"}], "energy_above_that_mixture_meV_per_atom": -12}, "notes_on_the_results": {"notes": ["Through its 2 P and 4 S, Y1 shares edges with 10 Y, and corners with 6 Y (Y–P/S–Y 178 to 180°). Through its 1 P and 5 S, Y2 shares edges with 9 Y, and corners with 6 Y (Y–S/P–Y 176 to 180°). Through its 1 P and 5 S, Y3 shares edges with 10 Y, and corners with 4 Y (Y–S/P–Y 173 to 180°).", "The relaxed crystal is itself among the listed phases, one from Alexandria.", "No lower state came from starting with parallel spins."]}, "run_times": {"relaxation_and_ground_state": ["The learned potential PET-MAD, first guess at the structure, which DFT may not use (11 atoms): 13 s on 4 vCPUs (AMD EPYC).", "r²SCAN single point, 2 runs (11 atoms): 13 s (36 k-points, spin-polarised) and 13 s (135 k-points, light settings) on 4 vCPUs (AMD EPYC).", "r²SCAN single point, 3 runs (11 atoms): from 7 s (135 k-points, spin-polarised, light settings) to 13 s (405 k-points) on 16 vCPUs (AMD EPYC), summing to 28 s.", "r²SCAN relaxation, 2 runs (11 atoms, 4 steps): 11 s (180 k-points) and 18 s (405 k-points) on 16 vCPUs (AMD EPYC).", "r²SCAN single point with band energies (11 atoms, 200 k-points, bands at 282 k-points): 17 s on 16 vCPUs (AMD EPYC).", "Together these used 22 vCPU-minutes."]}}